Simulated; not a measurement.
{"formula": "SrCO3", "space_group": "Pnma", "property": "the elastic constants, and the bulk, shear and Young's moduli, in a hybrid", "method": {"name": "small strains in a hybrid, starting from the crystal as relaxed in B3LYP", "program": "dft", "run_in": "B3LYP", "as_run": ["The DFT code strained the relaxed crystal in B3LYP. Its stresses are corrected for a coarse k-mesh by runs of r²SCAN."], "by_quantity": ["bulk modulus: B3LYP, Hill's mean"], "in_general": "The crystal is strained slightly along each independent direction, in the hybrid that relaxed it and its own magnetic order. Each cell's atoms are relaxed on a coarse k-mesh, and r²SCAN's change of stress on a fine one corrects for that, except in a magnetic or correlated insulator, or where a strain nearly closes r²SCAN's gap. The moduli are Hill's means at 0 K. The DFT code relaxes the crystal and each strained cell's atoms, and gives the stresses. Our own scripts combine them and fit the constants."}, "notes": ["The DFT code strained the relaxed crystal in B3LYP. Its stresses are corrected for a coarse k-mesh by runs of r²SCAN."], "structure": {"cell": {"a": 6.172, "b": 5.15, "c": 8.491}, "sites": [["Sr", "4c", 0.2437, 0.25, 0.0839], ["C", "4c", 0.08, 0.25, 0.7417], ["O", "4c", 0.0879, 0.25, 0.5908], ["O", "8d", 0.0812, 0.0339, 0.8178]], "relaxed_in": "B3LYP", "starting_structure": "a measured one from the Crystallography Open Database"}, "values": {"bulk_modulus_in_GPa": 59, "shear_modulus_in_GPa": 30, "Young's_modulus_in_GPa": 77}, "notes_on_the_results": {"notes": ["Elastic constants in GPa (atoms relaxed under strains of about 1%, x along a and y in the plane of a and b): C₁₁ = 75.3, C₁₂ = 30.0, C₁₃ = 37.9, C₂₂ = 138, C₂₃ = 49.9, C₃₃ = 98.6, C₄₄ = 33.4, C₅₅ = 32.4, C₆₆ = 24.3.", "A polycrystal, by Hill's mean: bulk modulus 58.7 GPa, shear modulus 30.1 GPa, Young's modulus 77.2 GPa, Poisson's ratio 0.28.", "Held at the hybrid's lattice and not its own, and with its atoms relaxed, r²SCAN gives a bulk modulus of 53.7 GPa and a shear modulus of 29.9 GPa."]}, "run_times": {"this_calculation": ["r²SCAN relaxation in a fixed cell for the elastic constants, 7 runs (20 atoms, 72 k-points): from 8 s (5 steps) to 20 s (6 steps) on 16 vCPUs, summing to 84 s.", "B3LYP relaxation in a fixed cell for the elastic constants, 6 runs (20 atoms, 18 k-points): from 13 s to 23 s (both of those: 4 steps) on 16 vCPUs (AMD EPYC), summing to 1.8 min.", "r²SCAN single point for the elastic constants, 12 runs (20 atoms): from 5 s (18 k-points) to 14 s (72 k-points) on 4 vCPUs, summing to 96 s.", "Together these used 58 vCPU-minutes."]}}